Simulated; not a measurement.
{"formula": "CoFeCrO4", "space_group": "Imma", "property": "effective masses", "method": {"name": "r²SCAN+U without spin–orbit coupling or phonons, as the bare bands' conductivity masses, averaged over each edge's carriers at 300 K", "program": "The DFT code and BoltzTraP2 26.3.1"}, "notes": ["A carrier's mass is the harmonic mean over directions.", "The distance to the next band is the least at one k-point, among the states within 0.1 eV of the edge.", "A density-of-states mass is that of one band with both spins which would hold as many carriers.", "The moments are held in their order, which a real crystal may have lost at 300 K. Another order, even of nearly the same energy, can halve or double a heavy mass.", "These masses can depend strongly on the U, and with the same U two codes differed by a quarter in one of our tests. Real carriers in such a crystal may hop as small polarons, which are left out.", "Coordinates of k are in the reciprocal axes of the conventional cell.", "The remaining notes are on the crystal's structure and ground state.", "In our tests on oxides, the gap in r²SCAN with a U missed measured ones by 0.5 eV on average, and was about as often too wide as too narrow.", "r²SCAN+U can choose the wrong magnetic order, or give one to a crystal that really has none."], "caution": "Some of these results are doubtful; see the notes after them.", "values": {"electron_mass_mₑ": 9.3, "electron_masses_by_direction_mₑ": {"along b": 6.4, "along c": 11, "along a": 13}, "electron_density_of_states_mass_mₑ": 6.6, "effective_density_of_conduction_states_at_300_K_per_cm3": 4.2e+20, "conduction_bottom_at": "Γ", "distance_to_the_next_conduction_band_of_its_spin_eV": 0.03, "distance_to_the_conduction_bottom_of_the_other_spin_eV": 0.57, "hole_mass_mₑ": 2.6, "hole_masses_by_direction_mₑ": {"along a": 1.1, "along b": 6.3, "along c": 21}, "hole_density_of_states_mass_mₑ": 4.8, "effective_density_of_valence_states_at_300_K_per_cm3": 2.6e+20, "valence_top_at": "zone-boundary point k = (0, 0.5, 0.5)", "distance_to_the_next_valence_band_of_its_spin_eV": 0.09, "distance_to_the_valence_top_of_the_other_spin_eV": 0.08}, "structure": {"cell": {"a": 5.852, "b": 5.922, "c": 8.415}, "sites": [["Co", "4c", 0.25, 0.25, 0.25], ["Fe", "4e", 0, 0.25, 0.6331], ["Cr", "4a", 0, 0, 0], ["O", "8h", 0, 0.0067, 0.2355], ["O", "8i", 0.23, 0.25, -0.0006]], "relaxed_in": "r²SCAN+U (U = 2.3 eV on Co, 2.5 eV on Fe and 1 eV on Cr)", "starting_structure": "a calculated one from the Materials Project"}, "ground_state": {"method": "r²SCAN+U", "program": "dft", "energy_above_hull_meV_per_atom": 15, "magnetic_order": "ferrimagnetic"}, "notes_on_the_results": {"notes": ["HSE06 puts the valence top at zone-boundary point k = (0, 0, 1), so the holes' masses may differ from these.", "The remaining notes are on the crystal's structure and ground state.", "Another structure of this formula, one from OQMD in space group P4_122, lies 7 meV per atom below the crystal."], "on_the_method": {"known_error": "We have no test on magnets or on bands as narrow as its electrons', whose masses depend strongly on the functional and the U, and whose real carriers often hop as small polarons."}}, "run_times": {"this_property": ["r²SCAN+U single point with band energies, 5 runs (14 atoms, 300 k-points, spin-polarised): from 12 s (bands at 64 k-points) to 32 s (bands at 320 k-points) on 16 vCPUs (AMD EPYC), summing to 2.2 min.", "BoltzTraP2, band interpolation and Boltzmann transport (14 atoms, 12 bands, 573 irreducible k-points): 12 s on 4 vCPUs (Intel Xeon).", "Together these used 35 vCPU-minutes."]}}